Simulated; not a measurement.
{"formula": "Sc3Au2In", "space_group": "P4/mmm", "property": "Bader charges", "method": {"name": "r²SCAN, with Bader's analysis of the density", "program": "our DFT code", "known_error": "In our tests on over 100 crystals, our DFT code's and VASP's mean charges of an element differed by 0.01 e in the median, and by about 0.3 e at most, in perchlorates, where our DFT code's match a calculation with all the electrons."}, "notes": ["Sites are numbered by element in the order of the structure's list, and are given only where an element's atoms differ by 0.05 e or more.", "A Bader charge is not an oxidation state: in a salt it's usually smaller, and in an alloy it also counts how the atoms share the space.", "Our own script averages the atoms' charges, and gives any maximum of the density on a bond between two like atoms of a non-metal or metalloid to those atoms.", "Electrons between the atoms, as in an electride, count as an atom's unless the density has a maximum there.", "The values leave out spin–orbit coupling."], "caution": "The crystal's structure or ground state is in some doubt; see the notes after the results.", "structure": {"cell": {"a": 3.405, "c": 10.555}, "sites": [["Sc", "1a", 0, 0, 0], ["Sc", "2g", 0, 0, 0.3161], ["Au", "2h", 0.5, 0.5, 0.1633], ["In", "1d", 0.5, 0.5, 0.5]], "relaxed_in": "r²SCAN", "starting_structure": "a calculated one from the Alexandria database"}, "values": {"mean_charges_e": {"Sc": 1.57, "Au": -1.74, "In": -1.22}, "charges_of_unlike_sites_e": {"Sc1": 1.65, "Sc2": 1.52}, "mean_basin_volumes_Å3": {"Sc": 11.7, "Au": 28.5, "In": 30.3}}, "ground_state": {"method": "r²SCAN", "program": "our DFT code", "energy_above_hull_meV_per_atom": 17, "magnetic_order": "none"}, "notes_on_the_results": {"notes": ["The remaining notes are on the crystal's structure and ground state.", "Another structure of this formula, one built by analogy with a form of Sc₃Cd₂In, in space group P-3m1, lies 15 meV per atom below the crystal."]}, "run_times": {"this_property": ["Our DFT code, r²SCAN single point with Bader charges (6 atoms, 726 k-points): 15 s on 4 vCPUs (AMD EPYC)."]}}